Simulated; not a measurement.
{"formula": "RhGa2Ge", "space_group": "Cmcm", "property": "Bader charges", "method": {"name": "r²SCAN, with Bader's analysis of the density", "program": "our DFT code", "known_error": "In our tests on over 100 crystals, our DFT code's and VASP's mean charges of an element differed by 0.01 e in the median, and by about 0.3 e at most, in perchlorates, where our DFT code's match a calculation with all the electrons."}, "notes": ["A Bader charge is not an oxidation state: in a salt it's usually smaller, and in an alloy it also counts how the atoms share the space.", "Our own script averages the atoms' charges, and gives any maximum of the density on a bond between two like atoms of a non-metal or metalloid to those atoms.", "Electrons between the atoms, as in an electride, count as an atom's unless the density has a maximum there."], "values": {"mean_charges_e": {"Rh": -0.81, "Ga": 0.25, "Ge": 0.31}, "mean_basin_volumes_Å3": {"Rh": 17.9, "Ga": 15.0, "Ge": 16.4}}, "structure": {"cell": {"a": 3.447, "b": 8.682, "c": 8.591}, "sites": [["Rh", "4c", 0, 0.2211, 0.25], ["Ga", "8f", 0, 0.3629, 0.5382], ["Ge", "4c", 0, 0.9305, 0.25]], "relaxed_in": "r²SCAN", "starting_structure": "a calculated one from the Alexandria database"}, "ground_state": {"method": "r²SCAN", "program": "our DFT code", "energy_above_hull_meV_per_atom": 138, "magnetic_order": "none"}, "run_times": {"this_property": ["Our DFT code, r²SCAN single point with Bader charges (8 atoms, 640 k-points): 53 s on 4 vCPUs (Intel Xeon)."]}}